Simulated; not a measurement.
{"formula": "CsPdSe", "space_group": "C2/m", "property": "band gap", "method": {"name": "HSE06, without phonons or spin–orbit coupling", "program": "dft", "known_error": "In our tests HSE06 closed several narrow gaps, of up to 0.3 eV, and an optical one of 0.75 eV. A zero can also be false where the real crystal has a lower symmetry."}, "notes": ["The calculation keeps the crystal's symmetry, so it could miss a gap that needs orbitals or charges to order, or atoms to pair."], "structure": {"cell": {"a": 13.337, "b": 4.438, "c": 6.603, "beta": 106.77}, "sites": [["Cs", "4i", 0.1002, 0, 0.3025], ["Pd", "4i", 0.205, 0, 0.8916], ["Se", "4i", 0.3666, 0, 0.2168]], "relaxed_in": "r²SCAN+rVV10", "starting_structure": "a calculated one from the Alexandria database"}, "values": {"band_gap_eV": 0.0}, "ground_state": {"method": "r²SCAN+rVV10", "program": "dft", "energy_above_hull_meV_per_atom": 56, "band_gap_eV": 0.0, "magnetic_order": "none"}, "notes_on_the_results": {"notes": ["The remaining notes are on the crystal's structure and ground state.", "The crystal's relaxation began in space group P-1 with 6 atoms in the primitive cell, and ended within 0.03 Å of the higher symmetry of space group C2/m."]}, "run_times": {"this_property": ["HSE06 single point with band energies (6 atoms, 96 k-points, bands at 10 k-points): 60 s on 16 vCPUs (Intel Xeon).", "HSE06 single point (6 atoms, 96 k-points): 9 s on 16 vCPUs (AMD EPYC).", "Together these used 18 vCPU-minutes."]}}